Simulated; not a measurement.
{"formula": "Ti3Nb", "space_group": "Amm2", "property": "Bader charges", "method": {"name": "r²SCAN, with Bader's analysis of the density", "program": "our DFT code", "known_error": "In our tests on over 100 crystals, our DFT code's and VASP's mean charges of an element differed by 0.01 e in the median, and by about 0.3 e at most, in perchlorates, where our DFT code's match a calculation with all the electrons."}, "notes": ["Sites are numbered by element in the order of the structure's list, and are given only where an element's atoms differ by 0.05 e or more.", "A Bader charge is not an oxidation state: in a salt it's usually smaller, and in an alloy it also counts how the atoms share the space.", "Our own script averages the atoms' charges, and gives any maximum of the density on a bond between two like atoms of a non-metal or metalloid to those atoms.", "Electrons between the atoms, as in an electride, count as an atom's unless the density has a maximum there."], "caution": "The crystal's structure or ground state is in some doubt; see the notes after the results.", "structure": {"cell": {"a": 8.927, "b": 3.269, "c": 4.806}, "sites": [["Ti", "2a", 0, 0, 0], ["Ti", "4c", 0.2474, 0, 0.4082], ["Nb", "2b", 0.5, 0, 0.9682]], "relaxed_in": "r²SCAN", "starting_structure": "a calculated one from the Alexandria database"}, "values": {"mean_charges_e": {"Ti": 0.22, "Nb": -0.66}, "charges_of_unlike_sites_e": {"Ti1": -0.01, "Ti2": 0.33}, "mean_basin_volumes_Å3": {"Ti": 16.1, "Nb": 21.9}}, "ground_state": {"method": "r²SCAN", "program": "our DFT code", "energy_above_hull_meV_per_atom": 67, "magnetic_order": "antiferromagnetic"}, "notes_on_the_results": {"notes": ["The remaining notes are on the crystal's structure and ground state.", "Learned potentials relaxed some other structures of this formula and put them higher, and DFT didn't calculate them, so one may still be lower.", "DFT often gives a metal weak moments that the real one lacks, so this one's may not be real."]}, "run_times": {"this_property": ["Our DFT code, r²SCAN single point with Bader charges (8 atoms, 1,500 k-points, spin-polarised): 73 s on 16 vCPUs (Intel Xeon)."]}}